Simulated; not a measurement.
{"formula": "Cs2BaNpSe4", "space_group": "P2/m", "property": "relaxed structure and formation energy", "method": {"name": "r²SCAN+rVV10", "program": "dft", "known_error": "On compounds of Pa to Cm in our tests, with or without rVV10, it missed over 50 measured formation enthalpies by 0.07 to 0.08 eV per atom and 147 volumes by 2.2% on average."}, "notes": ["A learned potential took the relaxation's first steps, and DFT finished it. No distortion of lower symmetry was looked for, except any that an order of spins or orbitals brings, so the crystal may be unstable against one.", "The values with spin–orbit coupling rest on a further run, with no atom moved and the spins started along c. All the others leave it out. With Pa to Cm we haven't tested the coupling's effect on the formation energy against measurement, and it can differ much between functionals and between programs.", "The hull is built from a list of measured and predicted phases of these elements, in the same method. Most of those were relaxed by a learned potential and then loosely by DFT, which in a few left the potential's cell as it was.", "In our tests the cohesive energies of Th to Cm missed by up to 1 eV per atom.", "A label such as Cs1 counts that element's sites, in the structure's order.", "The formation energy is relative to bcc Cs, bcc Ba, α-Np and trigonal Se.", "Our list of phases has no other structure of this formula, so none was compared.", "A partly filled 5f shell has several states in r²SCAN, and a calculation can end in one that is up to 0.1 eV per atom above the lowest, with another gap and another ranking of the magnetic orders.", "The moments on neptunium are the spins alone, without the orbital moment, which opposes the spin and is usually as large or larger. The real moments on neptunium, and their order, may be quite different, or they may vanish.", "Neptunium has no stable isotope, so this crystal is radioactive.", "r²SCAN+rVV10 can choose the wrong magnetic order, or give one to a crystal that really has none."], "caution": "Some of these results are doubtful; see the notes after them.", "values": {"formation_energy_eV_per_atom": -1.779, "energy_above_hull_meV_per_atom": 16, "cohesive_energy_eV_per_atom": 4.22, "band_gap_eV": 0.72, "gap_is_direct": false, "least_direct_gap_eV": 0.87, "density_g_per_cm3": 5.45, "volume_Å3_per_atom": 36.41, "magnetic_order": "ferromagnetic", "kind_of_order_is_decided_in_this_method": false, "net_moment_μB_per_formula_unit": 3.0, "formation_energy_with_spin_orbit_eV_per_atom": -1.789, "band_gap_with_spin_orbit_eV": 0.78, "dimensions_of_bonding": 3, "is_polar": false, "nearest_neighbours_Å": {"Np–Se": 2.8, "Ba–Se": 3.21, "Cs–Se": 3.52}, "neighbours": {"Cs1": "6 Se (4 at 3.76 and 2 at 3.87 Å) [CsSe₆ octahedron, angles 72 to 108°]", "Cs2": "6 Se at 3.52 Å", "Ba": "6 Se (4 at 3.21 and 2 at 3.23 Å) [BaSe₆ octahedron, angles 77 to 103°]", "Np": "6 Se (2 at 2.80 and 4 at 2.93 Å) [NpSe₆ octahedron, angles 82 to 98°]", "Se1": "1 Np at 2.80 Å, 2 Ba at 3.21 Å and 3 Cs (2 at 3.52 and 1 at 3.87 Å)", "Se2": "2 Np at 2.93 Å (98° apart), 1 Ba at 3.23 Å and 3 Cs (1 at 3.52 and 2 at 3.76 Å)"}, "lowest_mixture_of_other_formulas": [{"formula": "CsNpSe2", "space_group": "P6_3/mmc", "share_of_atoms": 0.5, "formation_energy_eV_per_atom": -1.803, "structure_is_from": "Alexandria"}, {"formula": "BaSe", "space_group": "Fm-3m", "share_of_atoms": 0.25, "formation_energy_eV_per_atom": -2.395, "structure_is_from": "the Materials Project"}, {"formula": "Cs2Se2", "space_group": "Pbam", "share_of_atoms": 0.25, "formation_energy_eV_per_atom": -1.179, "structure_is_by_analogy": true}], "energy_above_that_mixture_meV_per_atom": 16}, "structure": {"cell": {"a": 7.964, "b": 4.433, "c": 8.62, "beta": 106.87}, "sites": [["Cs", "1a", 0, 0, 0], ["Cs", "1e", 0.5, 0.5, 0], ["Ba", "1f", 0, 0.5, 0.5], ["Np", "1g", 0.5, 0, 0.5], ["Se", "2m", 0.2715, 0, 0.6939], ["Se", "2n", 0.2979, 0.5, 0.3135]], "relaxed_in": "r²SCAN+rVV10", "before_relaxation": {"source": "a calculated one from the Alexandria database", "space_group": "P2/m", "cell": {"a": 8.01, "b": 4.513, "c": 8.742, "beta": 107.29}, "sites": [["Cs", "1a", 0, 0, 0], ["Cs", "1e", 0.5, 0.5, 0], ["Ba", "1f", 0, 0.5, 0.5], ["Np", "1g", 0.5, 0, 0.5], ["Se", "2m", 0.2737, 0, 0.6931], ["Se", "2n", 0.3021, 0.5, 0.316]]}}, "notes_on_the_results": {"notes": ["Another state ties with parallel spins, which are shown by convention.", "Through its 6 Se, Ba shares edges with 2 Ba and 4 Np. Through its 6 Se, Np shares edges with 4 Ba and 2 Np. That count leaves out Cs.", "The relaxed crystal is itself among the listed phases, one from Alexandria.", "The magnetic order is undecided, since the lowest states are too close to rank with confidence.", "The band gap is indirect, from the zone-boundary point k = (0.5, 0.5, −0.5) to the zone-boundary point k = (0, 0.5, 0). Both edges of the gap belong to the majority spin. The least direct gap within one spin lies at the zone-boundary point k = (0.5, 0.5, −0.5). r²SCAN puts the filled 5f levels of neptunium too high and the empty ones too low, so the real gap may be much wider than r²SCAN's. Here k is in the reciprocal axes of the conventional cell."]}, "run_times": {"relaxation_and_ground_state": ["The learned potential PET-OMat, first guess at the structure, which DFT may not use (8 atoms): 9 s on 4 vCPUs (Intel Xeon).", "r²SCAN+rVV10 single point, 3 runs (8 atoms, spin-polarised): from 40 s (32 k-points) to 92 s (72 k-points, light settings) on 4 vCPUs, summing to 2.9 min.", "r²SCAN+rVV10 single point, 17 runs (spin-polarised): from 22 s (8 atoms, 80 k-points, light settings) to 7.8 min (32 atoms, 20 k-points, light settings) on 16 vCPUs, summing to 23 min.", "r²SCAN+rVV10 relaxation, 3 runs (spin-polarised): from 93 s (8 atoms, 140 k-points, 3 steps) to 3.1 min (16 atoms, 70 k-points, 2 steps) on 16 vCPUs (Intel Xeon), summing to 6.8 min.", "r²SCAN+rVV10 single point with band energies, 3 runs (8 atoms, spin-polarised): from 36 s (140 k-points, bands at 140 k-points) to 60 s (140 k-points, bands at 41 k-points) on 16 vCPUs, summing to 2.3 min.", "r²SCAN+rVV10+SOC single point with band energies (8 atoms, 48 k-points, bands at 16 k-points): 2.3 min on 16 vCPUs (Intel Xeon).", "Together these used 9.3 vCPU-hours."]}}